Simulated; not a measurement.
{"film": "amorphous LaAlO₃", "gas": "Ne", "method": "Plane-wave PAW DFT in VASP 6.6.1, at Γ, in fixed periodic cells with one neutral molecule or atom of the gas. The learned potential PET-MAD-S 1.6, with D3, proposed the sites and paths, and chose the optimiser's steps. Any structure here was then relaxed on r²SCAN+rVV10's own forces, with a cutoff of 400 eV and VASP's standard PAW datasets for most non-metals. Those settings also gave the vibrations, and leave multiple bonds such as N₂'s about 1% too long. Energies are single points at those structures, with more accurate datasets and a cutoff of 600 eV, in r²SCAN+rVV10, rev-vdW-DF2, PBE0-D3(BJ) and r²SCAN. The last lacks long-range dispersion, and any of them may prefer another site or path than the first's. Spin is assumed to be absent. Energies have no zero-point or thermal term, unless they say so.", "cells": "The film is modelled by 6 periodic cells, with no surface, which were chosen from 8 for a low energy and a wide gap. First the learned potential PET-MAD-S 1.6 quenched them from the melt at a median of about 60 K/ps, with springs to keep hot anions from pairing. r²SCAN, in an earlier build of our DFT code, then aged each by keeping whichever of over 100 local disturbances lowered it, and r²SCAN+rVV10 relaxed it to zero stress. This case tried 5 of them, with their atoms relaxed again in VASP.", "check_against_measurements": "This case has no verdict of its own. r²SCAN+rVV10's medians, with zero-point energy, were compared with measurements by marks that were set beforehand. Plain, melt-quenched amorphous SiO₂ passes, against silica glass. For He, Ne, H₂, O₂, Ar and N₂ the barriers to diffusion are off by 0.11 eV (14%) on average, and the permeabilities, at 200 to 1,000 °C, by a factor of 5. With Kr too, the permeabilities' activation energies are off by 0.16 eV (19%). Ar's barriers are too high, and O₂'s and N₂'s too low. SiO₂ of ordinary density that was built by bond switching is too open: its permeabilities are about 30 times too high, and their activation energies just miss their mark of 25%. A looser set of four barriers to diffusion, whose real films may differ from these cells, is off by 44%, and misses its mark of 35%. He's in amorphous ZrSiO₄ is within 1%, and water's is too low by under 10% in SiO₂ and by about a quarter in porous SiCOH, but H₂'s in hydrogenated carbon is six times too high. Against membranes that probably have pores or defects, with no mark, the activation energies of He and H₂ in SiC:H are six to eight times too high, and in the most methylated SiCOH, He's is about 20% too high and CO₂'s a third of the measured one. So a deposited film may pass a gas far more easily than these cells do.", "known_errors": "These are of the barrier to permeation in r²SCAN+rVV10, with percentages of the values' mean size. A case's cells scatter by 0.42 eV (37%) on average, as a standard deviation, so a median of five is itself rough. In cells of 22 films, nearly all of light elements, eight k-points or single points in a second code (our DFT code) each moved it by under 0.01 eV (under 1%) on average. Relaxing at the final settings moved it by 0.02 eV (1%), mostly through one cell that fell by a fifth. In the learned potential, eight copies of the cell with one molecule lowered it by 0.04 eV (3%) on average, and by up to 0.12 eV, in the 20 that converged. A harder search from another seed gave the same value, to 0.03 eV, in 24 of 28 cells, a lower one in two, a higher one in one, and no path in one. ", "film_alone": {"atoms_in_a_cell": {"Al": 21, "La": 21, "O": 63}, "density_g_per_cm3": 4.96, "median_gap_at_Γ_eV": {"r²SCAN+rVV10": 4.14, "rev-vdW-DF2": 3.63, "PBE0-D3(BJ)": 6.0, "r²SCAN": 4.22}}, "definitions": "A cell's path is the lowest that was found on which the gas can go on without end, in any one direction, through the periodic film. A window is a narrow place between two voids, and a top is a maximum of the energy along a path. The barrier to permeation is the highest top's energy minus the free gas's, and is negative where the whole path lies below that. The barrier to diffusion is that top's energy minus the cell's lowest site's, for a gas that has come to equilibrium among the sites. The gas has to stay whole, with no new covalent bond, though it may bind to a metal's ion, and H₂O, NH₃, HF and H₂ to any cation. Nothing here includes pinholes, cracks, grain boundaries, pores wider than a cell or transport after a reaction, any of which can carry far more in a real film. The potential searched the windows, dropping any hop in which the gas reacts, and it alone shows that a path joins up. DFT converged those of its tops that could be the highest, and their rivals, and then relaxed to both sides of the highest. A ring is a loop of the film's bonds at that top. The gas is followed in straight lines from the top to the minima on both sides, and may cross the smallest ring well before or after the top, which counts only if that ring is still whole. A larger ring is also named if one was found around the gas at the top. A top's lowest vibration is taken for the one along the path, and is left out. The gas's vibrations are harmonic, with the film held. One whose force constant is negative or under 0.05 eV/Å² is listed as soft, and is raised to that wherever it's used. The film's strain energy is that of its atoms as they stand, with the gas taken away, minus the relaxed film's. Two of the film's atoms count as bonded up to 0.33 Å beyond their covalent radii's sum, but not a metal to a metal, Si or Ge, nor two cations that only share an edge. A bond is listed as broken or made only if their distance also changes by more than 0.5 Å.", "cells_with_a_value": 5, "doubts": ["Some of these results are doubtful; see the notes after them."], "median_barrier_to_permeation_eV": {"r²SCAN+rVV10": 1.8, "rev-vdW-DF2": 1.94, "PBE0-D3(BJ)": 2.0, "r²SCAN": 1.95}, "methods_with_dispersion_agree_on_that": {"on_the_sign": true, "spread_eV": 0.2, "as_a_percent_of_r²SCAN+rVV10's": 11}, "median_barrier_to_diffusion_eV": {"r²SCAN+rVV10": 1.52, "rev-vdW-DF2": 1.57, "PBE0-D3(BJ)": 1.57, "r²SCAN": 1.53}, "r²SCAN+rVV10's_medians_with_the_gas's_zero-point_energy_eV": {"permeation": 1.83, "diffusion": 1.53}, "rough_permeability": {"about": "By transition-state theory at each cell's highest top alone: (kT/h) × (q_top/q_gas) × exp(−E/kT) × L²/(3V) ÷ RT. E is the barrier to permeation with no zero-point energy, L the path's repeat and V the cell's volume. q_top is the partition function of the gas's vibrations there, less the lowest, and q_gas the free ideal gas's in a unit volume, both from the bottoms of their wells. Every method takes r²SCAN+rVV10's vibrations. For a dilute gas, the flux through a film is this times the difference in pressure, divided by the thickness. It leaves out other paths and tops, tunnelling, the film's own motion and any change in the film on heating. It's therefore uncertain by a power of ten at best, and by many where the barrier is high, the film is cold or the cells differ.", "median_log10_of_mol_per_m_s_Pa": {"25 °C": {"r²SCAN+rVV10": -44.9, "rev-vdW-DF2": -47.4, "PBE0-D3(BJ)": -48.3, "r²SCAN": -47.4}, "200 °C": {"r²SCAN+rVV10": -33.5, "rev-vdW-DF2": -35.1, "PBE0-D3(BJ)": -35.6, "r²SCAN": -35.1}, "400 °C": {"r²SCAN+rVV10": -27.7, "rev-vdW-DF2": -28.8, "PBE0-D3(BJ)": -29.2, "r²SCAN": -28.8}}, "r²SCAN+rVV10's_in_each_cell": {"25 °C": [-47.5, -44.9, -40.6, -42.2, -49.7], "200 °C": [-35.2, -33.5, -30.7, -31.8, -36.4], "400 °C": [-28.9, -27.7, -25.7, -26.5, -29.6]}}, "by_cell": {"cell 1": {"search": "The potential tried 74 windows and relaxed 57 hops among 41 sites, in 26,553 force calls. The path repeats after 11.6 Å. DFT was run at 3 of its 4 tops, and at 2 of rival paths.", "highest_top": {"energy_above_the_free_gas_eV": {"r²SCAN+rVV10": 1.96, "rev-vdW-DF2": 2.19, "PBE0-D3(BJ)": 2.09, "r²SCAN": 2.08}, "r²SCAN+rVV10": {"it_is": "the highest of a few structures that were relaxed across the path, as no saddle converged near the proposed one", "zero-point_energy_above_the_free_gas's_eV": 0.04, "gas's_wavenumbers_per_cm": [240, 380], "nearest_contacts_Å": "Ne···O 2.32, Ne···La 2.46, Ne···O 2.47, Ne···O 2.51, Ne···Al 2.57, Ne···Al 2.64", "gas's_Bader_charge": -0.06, "from_its_centre_to_the_untouched_film's_nearest_atom_Å": 1.35, "film's_largest_move_Å": "O 0.99", "film's_strain_energy_eV": 1.12, "film's_bonds_changed": {"broken": {"La–O": 1}, "made": {"La–O": 2}}, "film's_atoms_within_4_Å_of_that_centre": "O -0.62 -1.95 -1.09; La 1.78 1.67 -0.29; O -0.10 1.72 1.77; O -1.60 -1.00 1.66; Al -1.95 -1.68 0.03; Al -1.47 0.70 2.08; O 2.58 -0.73 -0.78; O 0.57 1.72 -2.32; La -0.90 -0.25 -2.86; O -2.95 -0.77 -1.08; La 1.49 -2.79 -0.93; O 2.93 0.74 1.80; O -0.04 3.52 -0.34; O -2.95 1.47 1.49; Al -0.55 3.03 -1.94; O -2.11 2.23 -2.02; O 1.38 -0.54 -3.61"}}, "barrier_to_diffusion_eV": {"r²SCAN+rVV10": 1.7, "rev-vdW-DF2": 1.74, "PBE0-D3(BJ)": 1.65, "r²SCAN": 1.68}, "the_step_across_that_top_in_r²SCAN+rVV10": {"gas's_move_Å": 3.8, "film's_largest_move_Å": 0.3, "smallest_ring_found_that_the_gas_passes_through": "Al₂La₂O₄", "top_above_the_minima_on_its_two_sides,_at_the_relaxations'_settings_eV": [1.03, 1.63]}}, "cell 2": {"search": "The potential tried 73 windows and relaxed 55 hops among 44 sites, in 25,909 force calls. The path repeats after 11.4 Å. DFT was run at 1 of its 9 tops, and at 0 of rival paths.", "highest_top": {"energy_above_the_free_gas_eV": {"r²SCAN+rVV10": 1.8, "rev-vdW-DF2": 1.94, "PBE0-D3(BJ)": 2.0, "r²SCAN": 1.95}, "r²SCAN+rVV10": {"it_is": "the highest of a few structures that were relaxed across the path, as no saddle converged near the proposed one", "zero-point_energy_above_the_free_gas's_eV": 0.04, "gas's_wavenumbers_per_cm": [260, 370], "nearest_contacts_Å": "Ne···O 2.33, Ne···Al 2.41, Ne···O 2.45, Ne···La 2.53, Ne···O 2.54, Ne···O 2.54", "gas's_Bader_charge": -0.07, "from_its_centre_to_the_untouched_film's_nearest_atom_Å": 1.15, "film's_largest_move_Å": "O 1.22", "film's_strain_energy_eV": 0.83, "film's_bonds_changed": {"broken": {"La–O": 1}, "made": {"La–O": 1}}, "film's_atoms_within_4_Å_of_that_centre": "O 2.26 0.54 0.24; Al 1.61 0.16 1.80; O -2.25 0.30 0.92; La -1.98 0.41 -1.52; O 0.04 -0.75 2.42; O -0.32 -1.29 -2.16; Al -1.60 -1.18 1.63; O 0.10 1.74 -2.11; La 1.94 -0.89 -1.80; O -1.50 -2.47 0.41; O 1.25 1.76 2.51; La 2.08 2.67 -1.10; O 2.55 -1.08 2.66; O 0.28 3.82 0.46; O -2.22 3.08 -0.67; Al 0.48 3.29 2.12"}}, "barrier_to_diffusion_eV": {"r²SCAN+rVV10": 1.46, "rev-vdW-DF2": 1.39, "PBE0-D3(BJ)": 1.5, "r²SCAN": 1.47}, "the_step_across_that_top_in_r²SCAN+rVV10": {"gas's_move_Å": 4.3, "film's_largest_move_Å": 0.3, "smallest_ring_found_that_the_gas_passes_through": "Al₂La₂O₄", "top_above_the_minima_on_its_two_sides,_at_the_relaxations'_settings_eV": [1.46, 0.75]}}, "cell 3": {"search": "The potential tried 74 windows and relaxed 63 hops among 40 sites, in 28,980 force calls. The path repeats after 11.4 Å. DFT was run at 2 of its 3 tops, and at 3 of rival paths.", "highest_top": {"energy_above_the_free_gas_eV": {"r²SCAN+rVV10": 1.55, "rev-vdW-DF2": 1.68, "PBE0-D3(BJ)": 1.71, "r²SCAN": 1.68}, "r²SCAN+rVV10": {"it_is": "a converged saddle", "zero-point_energy_above_the_free_gas's_eV": 0.03, "gas's_wavenumbers_per_cm": [190, 350], "nearest_contacts_Å": "Ne···O 2.40, Ne···O 2.43, Ne···Al 2.45, Ne···La 2.48, Ne···O 2.61, Ne···O 2.71", "gas's_Bader_charge": -0.06, "from_its_centre_to_the_untouched_film's_nearest_atom_Å": 1.68, "film's_largest_move_Å": "O 1.00", "film's_strain_energy_eV": 0.9, "part_of_that_which_stays_once_the_film_is_relaxed_without_the_gas_eV": 0.08, "film's_bonds_changed": {"broken": {"La–O": 4}, "made": {"Al–O": 1, "La–O": 3}}, "film's_atoms_within_4_Å_of_that_centre": "O 1.65 1.70 0.43; O 0.93 -1.03 2.00; Al 1.41 0.68 1.88; La -1.48 -1.39 -1.43; O -2.04 1.50 -0.66; O -0.38 0.38 -2.65; O 0.01 1.62 2.57; O 0.25 -2.90 -0.95; La -0.27 3.11 0.46; Al -1.42 1.76 -2.24; Al -0.10 -2.10 2.94; O 3.56 -0.36 0.55; O -3.24 -1.61 0.41; La 2.49 -2.55 0.88; O -0.32 3.15 -2.15; O -1.81 -1.74 3.00; La 1.58 1.67 -3.18"}}, "barrier_to_diffusion_eV": {"r²SCAN+rVV10": 1.27, "rev-vdW-DF2": 1.22, "PBE0-D3(BJ)": 1.22, "r²SCAN": 1.25}, "the_step_across_that_top_in_r²SCAN+rVV10": {"gas's_move_Å": 4.4, "film's_largest_move_Å": 0.2, "smallest_ring_found_that_the_gas_passes_through": "AlLa₃O₄", "top_above_the_minima_on_its_two_sides,_at_the_relaxations'_settings_eV": [0.91, 1.17]}}, "cell 4": {"search": "The potential tried 71 windows and relaxed 43 hops among 38 sites, in 24,116 force calls. The path repeats after 11.4 Å. DFT was run at 1 of its 4 tops, and at 0 of rival paths.", "highest_top": {"energy_above_the_free_gas_eV": {"r²SCAN+rVV10": 1.64, "rev-vdW-DF2": 1.84, "PBE0-D3(BJ)": 1.81, "r²SCAN": 1.78}, "r²SCAN+rVV10": {"it_is": "a converged saddle", "zero-point_energy_above_the_free_gas's_eV": 0.04, "gas's_wavenumbers_per_cm": [230, 410], "nearest_contacts_Å": "Ne···O 2.22, Ne···O 2.26, Ne···Al 2.43, Ne···O 2.43, Ne···O 2.62, Ne···Al 2.70", "gas's_Bader_charge": -0.07, "from_its_centre_to_the_untouched_film's_nearest_atom_Å": 1.82, "film's_largest_move_Å": "O 0.47", "film's_strain_energy_eV": 0.62, "film's_bonds_changed": "none", "film's_atoms_within_4_Å_of_that_centre": "O 1.96 0.25 -1.02; O -2.01 -0.30 0.98; Al -1.01 0.55 2.14; O -0.02 -1.65 -1.78; O 0.12 1.86 1.84; Al 1.71 -1.43 -1.52; La 1.01 2.50 -0.41; La -2.43 -1.07 -1.15; O 0.00 -0.71 2.88; O -0.34 1.95 -2.43; La -0.73 -2.90 1.70; Al 3.57 0.34 -0.39; O 2.52 -2.57 -0.46; O -3.08 1.15 -1.73; Al -0.50 -3.30 -2.07"}}, "barrier_to_diffusion_eV": {"r²SCAN+rVV10": 1.52, "rev-vdW-DF2": 1.57, "PBE0-D3(BJ)": 1.57, "r²SCAN": 1.53}, "the_step_across_that_top_in_r²SCAN+rVV10": {"gas's_move_Å": 6.7, "film's_largest_move_Å": 0.3, "smallest_ring_found_that_the_gas_passes_through": "Al₂La₂O₄", "top_above_the_minima_on_its_two_sides,_at_the_relaxations'_settings_eV": [1.53, 1.25]}}, "cell 5": {"search": "The potential tried 74 windows and relaxed 55 hops among 41 sites, in 31,375 force calls. The path repeats after 19.8 Å. DFT was run at 3 of its 7 tops, and at 5 of rival paths.", "highest_top": {"energy_above_the_free_gas_eV": {"r²SCAN+rVV10": 2.11, "rev-vdW-DF2": 2.33, "PBE0-D3(BJ)": 2.23, "r²SCAN": 2.24}, "r²SCAN+rVV10": {"it_is": "the highest of a few structures that were relaxed across the path, as no saddle converged near the proposed one", "zero-point_energy_above_the_free_gas's_eV": 0.04, "gas's_wavenumbers_per_cm": [240, 370], "nearest_contacts_Å": "Ne···O 2.36, Ne···O 2.37, Ne···O 2.43, Ne···La 2.48, Ne···Al 2.53, Ne···O 2.62", "gas's_Bader_charge": -0.06, "from_its_centre_to_the_untouched_film's_nearest_atom_Å": 1.43, "film's_largest_move_Å": "O 1.02", "film's_strain_energy_eV": 1.26, "film's_bonds_changed": {"broken": {"La–O": 1}, "made": {"La–O": 2}}, "film's_atoms_within_4_Å_of_that_centre": "O 0.10 -0.83 2.21; O 2.30 0.41 0.36; O 0.00 0.73 -2.32; La -2.14 0.76 -0.98; Al 1.73 -0.40 1.80; O -1.59 -1.87 -0.91; La 2.31 -0.07 -1.93; La 0.07 -3.02 0.56; O -0.92 3.00 -0.57; O -3.05 0.24 1.11; O 2.15 -2.10 1.67; O 1.18 -1.69 -2.91; La -1.98 -0.61 3.12; O -2.01 -2.83 1.85; O 2.38 0.45 3.18"}}, "barrier_to_diffusion_eV": {"r²SCAN+rVV10": 1.95, "rev-vdW-DF2": 2.03, "PBE0-D3(BJ)": 1.91, "r²SCAN": 1.95}, "the_step_across_that_top_in_r²SCAN+rVV10": {"gas's_move_Å": 4.4, "film's_largest_move_Å": 0.4, "smallest_ring_found_that_the_gas_passes_through": "AlLa₃O₄", "top_above_the_minima_on_its_two_sides,_at_the_relaxations'_settings_eV": [1.6, 1.14]}}}, "notes_on_the_results": {"doubts": ["At cell 3's lowest site, the relaxation stopped at its limit, with forces of up to 0.04 eV/Å.", "In cell 3, 1 of r²SCAN+rVV10's relaxations to a site didn't converge, so a lower site may have been missed."]}, "run_times": ["r²SCAN+rVV10 relaxation and vibrations of the free gas, in VASP (1 atoms): 50 s on 16 vCPUs (AMD EPYC).", "single points in r²SCAN+rVV10, then rev-vdW-DF2, then r²SCAN, then PBE0-D3(BJ), in VASP, 16 runs (1 to 106 atoms): 209 to 12,514 s each on 16 vCPUs (AMD EPYC, Intel Xeon).", "r²SCAN+rVV10 relaxation of the film alone, in VASP, 10 runs (105 atoms): 484 to 6,739 s each on 16 vCPUs (AMD EPYC, Intel Xeon).", "the search for sites and paths with the learned potential PET-MAD-S 1.6, 5 runs (106 atoms): 3,135 to 6,542 s each on 16 vCPUs (AMD EPYC).", "r²SCAN+rVV10 relaxation of the gas at a site, in VASP, 16 runs (106 atoms): 475 to 2,902 s each on 16 vCPUs (AMD EPYC, Intel Xeon).", "r²SCAN+rVV10 search for the saddle at a top, in VASP, 20 runs (106 atoms): 924 to 3,432 s each on 16 vCPUs (AMD EPYC, Intel Xeon).", "r²SCAN+rVV10 relaxations from both sides of the highest top, in VASP, 5 runs (106 atoms): 3,448 to 8,013 s each on 16 vCPUs (AMD EPYC, Intel Xeon).", "single points in r²SCAN+rVV10, in VASP, 10 runs (105 atoms): 591 to 3,129 s each on 16 vCPUs (AMD EPYC, Intel Xeon).", "r²SCAN+rVV10 vibrations of the gas in the held film, in VASP, 10 runs (106 atoms): 1,058 to 1,722 s each on 16 vCPUs (AMD EPYC, Intel Xeon)."]}